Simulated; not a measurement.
{"formula": "CdCr2Se4", "space_group": "Fd-3m", "property": "the elastic constants, and the bulk, shear and Young's moduli", "method": {"name": "small strains, starting from the crystal as relaxed in BLYP", "program": "our DFT code", "run_in": "BLYP", "as_run": ["Our DFT code strained the relaxed crystal, in BLYP."], "in_general": "The cell is strained slightly along each independent direction, its atoms are relaxed, and the elastic constants are read from the stresses, in the ground state's own method and magnetic order. The moduli are Hill's means for a dense polycrystal at 0 K. They say how a perfect crystal gives at first, and nothing of when it yields or breaks. Our DFT code, VASP or ABINIT gives the forces and stresses, and our own scripts fit the constants to them. Outside our DFT code they also relax the atoms, and they correct VASP's stress for its cutoff."}, "notes": ["Our DFT code strained the relaxed crystal, in BLYP."], "structure": {"origin_choice": 2, "cell": {"a": 11.071}, "sites": [["Cd", "8a", 0.125, 0.125, 0.125], ["Cr", "16d", 0.5, 0.5, 0.5], ["Se", "32e", 0.2656, 0.2656, 0.2656]], "relaxed_in": "BLYP", "starting_structure": "a measured one from the Crystallography Open Database"}, "values": {"bulk_modulus_in_GPa": 57, "shear_modulus_in_GPa": 26, "Young's_modulus_in_GPa": 67}, "notes_on_the_results": {"notes": ["Elastic constants in GPa (atoms relaxed under strains of about 1%): C₁₁ = 81.1, C₁₂ = 45.4, C₄₄ = 32.6.", "A polycrystal, by Hill's mean: bulk modulus 57.3 GPa, shear modulus 25.6 GPa, Young's modulus 66.9 GPa, Poisson's ratio 0.31."]}, "run_times": {"this_calculation": ["Our DFT code, BLYP relaxation in a fixed cell for the elastic constants, 3 runs (14 atoms, 9×9×9 k-mesh, spin-polarised): from 14 s (1 step) to 3.6 min (4 steps) on 16 vCPUs, summing to 5.6 min."]}}